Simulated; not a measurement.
{"formula": "CsLiPbCl6", "space_group": "P312", "property": "orbital make-up of the electronic states", "method": {"name": "r²SCAN+rVV10, with Löwdin's projections of the states", "program": "our DFT code", "known_error": "In our tests on 61 crystals, our DFT code and VASP agreed within 0.05 eV on a centre and 1 point on a share nine times in ten, but another choice of orbitals often changes a share by 10 to 60% of itself, and typically moves a centre by 0.1 eV, or by 0.3 for an early metal's d and 0.7 for a metal's p."}, "notes": ["Our DFT code projects the states on free atoms' orbitals, made orthogonal by Löwdin's method, and our own script averages over energy, so counts and shares are approximate.", "A shell's centre is the mean energy of the middle 80% of its filled states, over all its element's atoms, and its marks are the means around their 10% and 90% points. Its count includes its share of the bonds, so a formally empty shell has one too.", "Energies are from the valence-band top, and states are counted down to −17 eV. A shell may have gaps between its marks, so its centre is a mean and needn't be a level. Weight in a distant band can pull a mark far out, and the centre too.", "The shares of the highest filled and the lowest empty state are means over any states that are degenerate with them. Those within 0.3 eV can differ, since a flatter band nearby can outweigh that state.", "The rest of the states lies in shells that aren't named, such as most elements' outer s, or in no orbital, as between the atoms. Most metals' empty p shells aren't projected on, so their neighbours' counts and shares take in part of that weight.", "The empty d shell of Cs isn't projected on, so the other atoms' shares take in part of that weight.", "These states are calculated without spin–orbit coupling, which would split Cs 5p and Pb 6p.", "The remaining notes are on the crystal's structure and ground state.", "The gap of a halide in r²SCAN+rVV10 is typically 25 to 35% too narrow, by our tests."], "values": {"filled_shells": {"Cs 5p": {"electrons_per_atom": 6.0, "centre_eV": -5.67, "lower_mark_eV": -5.7, "upper_mark_eV": -5.4}, "Pb 6s": {"electrons_per_atom": 1.3, "centre_eV": -7.45, "lower_mark_eV": -14.1, "upper_mark_eV": -6.3}, "Pb 6p": {"electrons_per_atom": 1.6, "centre_eV": null, "lower_mark_eV": null, "upper_mark_eV": -2.4}, "Cl 3p": {"electrons_per_atom": 5.5, "centre_eV": -0.93, "lower_mark_eV": -2.7, "upper_mark_eV": -0.1}}, "shares_within_0.3_eV_of_the_valence_band_top_percent": {"Cl 3p": 99, "the rest": 1}, "shares_within_0.3_eV_of_the_conduction_band_bottom_percent": {"Cl 3p": 63, "Pb 6s": 33, "the rest": 4}, "shares_of_the_highest_filled_state_percent": {"Cl 3p": 99, "the rest": 1}, "shares_of_the_lowest_empty_state_percent": {"Cl 3p": 58, "Pb 6s": 32, "the rest": 10}}, "structure": {"cell": {"a": 6.557, "c": 7.802}, "sites": [["Cs", "1a", 0, 0, 0], ["Li", "1d", "1/3", "2/3", 0.5], ["Pb", "1f", "2/3", "1/3", 0.5], ["Cl", "6l", 0.3668, 0.0003, 0.6874]], "relaxed_in": "r²SCAN+rVV10", "starting_structure": "a calculated one from the Alexandria database"}, "ground_state": {"method": "r²SCAN+rVV10", "program": "our DFT code", "energy_above_hull_meV_per_atom": 66, "magnetic_order": "none"}, "notes_on_the_results": {"notes": ["Part of Pb 6p lies far down, among the s bands, which pull its lower mark down to −13.5 eV, and can pull its centre too, which comes out at −5.91 eV, so neither is given as a value.", "The highest energy at which Cs 5p holds most of the states is −5.50 eV, and the next band begins 2.70 eV above that."]}, "run_times": {"this_property": ["Our DFT code, r²SCAN+rVV10 single point with density of states (9 atoms, 100 k-points, 700-point k-mesh for the density of states): 23 s on 16 vCPUs (Intel Xeon)."]}}